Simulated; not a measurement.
{"formula": "Sr2RhZrO6", "space_group": "C2/m", "property": "effective masses", "method": {"name": "HSE06 without spin–orbit coupling or phonons, as the bare bands' conductivity masses, averaged over each edge's carriers at 300 K", "program": "dft"}, "notes": ["Coordinates of k are in the reciprocal axes of the conventional cell.", "The remaining notes are on the crystal's structure and ground state.", "Without a U, r²SCAN can turn an insulating oxide or halide with moments into a metal.", "r²SCAN can give a metal moments that are too large, or that the real one lacks, and can choose the wrong order."], "caution": "Some of these results are doubtful; see the notes after them.", "structure": {"cell": {"a": 9.81, "b": 5.664, "c": 5.714, "beta": 125.44}, "sites": [["Sr", "4i", 0.2512, 0, 0.7551], ["Rh", "2a", 0, 0, 0], ["Zr", "2d", 0, 0.5, 0.5], ["O", "4i", 0.2443, 0, 0.3002], ["O", "8j", 0.0294, 0.2451, 0.7848]], "relaxed_in": "r²SCAN", "starting_structure": "a guess, made by putting other elements into another crystal's structure, and relaxing or resizing it with learned potentials"}, "values": {"electron_mass_mₑ": 0.57, "electron_mass_in_the_lightest_direction_mₑ": 0.47, "electron_mass_in_the_heaviest_direction_mₑ": 0.87, "electron_density_of_states_mass_mₑ": 0.36, "effective_density_of_conduction_states_at_300_K_per_cm3": 5.5e+18, "hole_mass_mₑ": 2.2, "hole_mass_in_the_lightest_direction_mₑ": 1.9, "hole_mass_in_the_heaviest_direction_mₑ": 2.9, "hole_density_of_states_mass_mₑ": 2.6, "effective_density_of_valence_states_at_300_K_per_cm3": 1e+20}, "ground_state": {"method": "r²SCAN", "program": "dft", "energy_above_hull_meV_per_atom": 0, "magnetic_order": "ferromagnetic"}, "notes_on_the_results": {"notes": ["Electrons at 300 K, from the DFT code's levels in HSE06, without spin–orbit coupling, which isn't set up here for magnets. The sums are on a k-mesh of 11,616 points, which is filled where there are carriers. HSE06's levels were found at 292 distinct points, and give a gap of 0.52 eV. The electrons lie in one valley at Γ.", "Over all their valleys, the conductivity mass is 0.47 mₑ normal to the bc plane, 0.52 along b and 0.87 along c, with a harmonic mean of 0.57. The density-of-states mass is 0.36 mₑ, and so the complexity factor is 0.5, which is that mass over the conductivity mass's harmonic mean in all three directions, both unrounded, to the power 3/2. Among the calculated states within 0.1 eV of the edge, the next band of its spin lies at least 2.78 eV higher at the same wavevector.", "The electrons' edge is of the minority spin. The density-of-states mass is that of one band with both spins which would hold as many carriers. The masses are averaged over any magnetic domains, with the moments held in their order, which a real crystal may have lost at 300 K.", "Holes at 300 K, from the DFT code's levels in HSE06, without spin–orbit coupling, which isn't set up here for magnets. The sums are on a k-mesh of 3,072 points, which is filled where there are carriers. HSE06's levels were found at 1,326 distinct points, and give a gap of 0.52 eV. Of the holes, 61% lie in one valley at the zone-boundary point k = (1, 0, 0), 20% in one valley at the zone-boundary point k = (0.5, 0.5, −0.5), 0.02 eV further from the gap and 19% in one valley at the zone-boundary point k = (0.5, 0.5, −0.5), 0.02 eV further from the gap.", "Over all their valleys, the conductivity mass is 1.88 mₑ at 11° from the normal to the ab plane, 2.04 along b and 2.88 at 11° from a, with a harmonic mean of 2.19. The density-of-states mass is 2.56 mₑ, and so the complexity factor is 1.3, which is that mass over the conductivity mass's harmonic mean in all three directions, both unrounded, to the power 3/2. Among the calculated states within 0.1 eV of the edge and the valleys within 0.2 eV, the next band of its spin lies at least 0.44 eV lower at the same wavevector.", "HSE06 can misplace one valley against another by 0.1 eV. The assured values, the least that are left with any one moved that far, though none beyond 0.2 eV is moved towards the edge, are 1.55 mₑ for the density-of-states mass and 0.6 for the complexity factor. With such a move either way, of the farther valleys too, or with none, the conductivity mass is estimated at 1.47 to 1.88 mₑ in whichever direction is then lightest, and 2.88 to 5.31 in the heaviest.", "The holes' edge is of the minority spin. The density-of-states mass is that of one band with both spins which would hold as many carriers. The masses are averaged over any magnetic domains, with the moments held in their order, which a real crystal may have lost at 300 K.", "HSE06 can hold up moments and open a false gap in a compound of a 4d or 5d metal that is really a metal, as many ruthenates and molybdates are.", "The remaining notes are on the crystal's structure and ground state.", "The crystal's relaxation began in space group P-1 with 10 atoms in the primitive cell, and ended within 0.03 Å of the higher symmetry of space group C2/m.", "The ground state leaves out spin–orbit coupling, which is strong on Rh, and can change or remove the moments, and with them the order and any gap."], "on_the_method": {"known_error": "We have no test on magnets or on so narrow a gap, and in our tests on 15 crystals without moments and with gaps over 1 eV, HSE06's electron masses were typically 10% from the measured ones, while holes' are less sure."}}, "run_times": {"this_property": ["HSE06 single point with band energies, 100 runs (10 atoms, 5×5×5 k-mesh, spin-polarised): from 4.5 min (bands at 7 k-points) to 39 min (bands at 18 k-points) on 16 vCPUs, summing to 30 h.", "PBEsol+U single point, 8 runs (10 atoms, 3×3×3 k-mesh, spin-polarised): 5 to 26 s each on 4 vCPUs (AMD EPYC), summing to 1.7 min.", "PBEsol+U search for the lowest filling of the orbitals (10 atoms, 3×3×3 k-mesh, spin-polarised, light settings): 34 s on 4 vCPUs (AMD EPYC).", "Together these used 484 vCPU-hours."]}}